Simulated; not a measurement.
{"formula": "ZrCoRu2C", "space_group": "P4/mmm", "property": "magnetic ground state among collinear orders", "method": {"name": "r²SCAN", "program": "dft", "known_error": "On metals of V to Ni other than oxides and halides in our tests, it told rightly whether a magnet has a net moment or is an antiferromagnet in 82 of 96, made strong magnets' net moments 14% too large on average, and gave moments to 13 of 22 that have no magnetic order. Its competing phases and elements may have used any of our builds. Put on one zero, their energies agreed within 0.13 meV per atom in nine of ten, but about one magnetic run in fifty ended in another state."}, "notes": ["The moments are spins alone, and a site's is that within a sphere whose radius is about 0.4 of its atom's shortest bond.", "Moments that are too large can reverse the polarisation's sign, as they do in iron.", "r²SCAN puts the magnetic metals Cr, Fe and Co too low in energy beside many of their compounds, so one that has been made can seem unstable, most of all where that element is among its competing phases.", "In our tests r²SCAN made most magnetic metals' net moments too large, a few by over half. A weak moment can be several times too large, and even a large one may not be real."], "caution": "Some of these results are doubtful; see the notes after them.", "structure": {"cell": {"a": 4.081, "c": 3.854}, "sites": [["Zr", "1a", 0, 0, 0], ["Co", "1c", 0.5, 0.5, 0], ["Ru", "2e", 0, 0.5, 0.5], ["C", "1d", 0.5, 0.5, 0.5]], "relaxed_in": "r²SCAN", "starting_structure": "a calculated one from the Alexandria database"}, "values": {"magnetic_order": "ferromagnetic", "kind_of_order_is_decided_in_this_method": true, "net_moment_μB_per_formula_unit": 1.16, "magnetisation_T": 0.21, "site_moments_μB": {"Zr": -0.11, "Co": 1.1, "Ru": 0.15}, "spin_polarisation_at_fermi_level_percent": -43, "list_of_orders": [{"order": "parallel spins", "energy_meV_per_magnetic_atom": 0}, {"order": "spins opposed in none of the Co–Co pairs at 3.85 Å and 1/4 at 4.08 Å", "energy_meV_per_magnetic_atom": 35}, {"order": "spins opposed in all of the Co–Co pairs at 3.85 Å and half at 4.08 Å", "energy_meV_per_magnetic_atom": 49}, {"order": "spins opposed in none of the Co–Co pairs at 3.85 Å and half at 4.08 Å", "energy_meV_per_magnetic_atom": 60}]}, "ground_state": {"method": "r²SCAN", "program": "dft", "energy_above_hull_meV_per_atom": 126}, "notes_on_the_results": {"notes": ["By their coarse meshes of k-points, the list's energies can be several meV off.", "The polarisation is averaged over about 0.1 eV, and is negative since it favours the minority spin.", "This is the lowest state found from eight collinear starts. The list's distances and energies, per Co, are from rougher runs with fewer k-points, on the structure relaxed from parallel spins. With the two compared states relaxed and with the full k-points, the best other state of short period (spins opposed in all of the pairs at 3.85 Å and half at 4.08 Å) lies 49 meV per Co higher. An order that turns over less often, as with two layers up and two down, or unevenly, as with one spin in four, lies closer to parallel spins, at +35 meV per Co in the rougher runs, but isn't counted as the best other state. The list leaves out further states, from +63 up."]}}